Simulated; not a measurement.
{"formula": "C6H8N4S", "space_group": "C2/c", "property": "effective masses", "method": {"name": "r²SCAN+rVV10 without spin–orbit coupling or phonons, as the bare bands' conductivity masses, averaged over each edge's carriers at 300 K", "program": "The DFT code and BoltzTraP2 26.3.1"}, "notes": ["A carrier's mass is the harmonic mean over directions.", "The distance to the next band is the least at one k-point, among the states within 0.1 eV of the edge.", "Coordinates of k are in the reciprocal axes of the conventional cell.", "The remaining notes are on the crystal's structure and ground state.", "In a crystal of molecules, the gap in r²SCAN+rVV10 was typically 35 to 45% narrower than by G₀W₀ in our tests."], "structure": {"cell": {"a": 15.159, "b": 10.052, "c": 11.026, "beta": 122.38}, "sites": [["C", "8f", 0.0952, 0.1331, 0.0145], ["C", "8f", 0.1118, 0.0158, 0.9644], ["C", "8f", 0.1235, 0.2599, 0.866], ["C", "8f", 0.1268, 0.4922, 0.3618], ["C", "8f", 0.1379, 0.0237, 0.8611], ["C", "8f", 0.1444, 0.1467, 0.8111], ["H", "8f", 0.0469, 0.3154, 0.4708], ["H", "8f", 0.0768, 0.1325, 0.0971], ["H", "8f", 0.107, 0.0788, 0.507], ["H", "8f", 0.1095, 0.4334, 0.0204], ["H", "8f", 0.1353, 0.3819, 0.7254], ["H", "8f", 0.1543, 0.0663, 0.3226], ["H", "8f", 0.1719, 0.3017, 0.5325], ["H", "8f", 0.1688, 0.1569, 0.7354], ["N", "8f", 0.0999, 0.2533, 0.9663], ["N", "8f", 0.1144, 0.4819, 0.4725], ["N", "8f", 0.1179, 0.3598, 0.5363], ["N", "8f", 0.1289, 0.3834, 0.8139], ["S", "8f", 0.1441, 0.3592, 0.2826]], "relaxed_in": "r²SCAN+rVV10", "starting_structure": "a measured one from the Crystallography Open Database"}, "values": {"electron_mass_mₑ": 3.9, "electron_masses_by_direction_mₑ": {"at 11° from the normal to the bc plane": 1.9, "along b": 4.5, "at 11° from c": 41}, "electron_density_of_states_mass_mₑ": 6.0, "effective_density_of_conduction_states_at_300_K_per_cm3": 3.7e+20, "conduction_bottom_at": "near k = (0.57, 0, −0.53)", "distance_to_the_next_conduction_band_eV": 0.0, "hole_mass_mₑ": 9.6, "hole_masses_by_direction_mₑ": {"at 11° from the normal to the ab plane": 6.2, "at 11° from a": 10, "along b": 18}, "hole_density_of_states_mass_mₑ": 9.1, "effective_density_of_valence_states_at_300_K_per_cm3": 6.8e+20, "valence_top_at": "near k = (0, 0.57, 0)", "distance_to_the_next_valence_band_eV": 0.0}, "ground_state": {"method": "r²SCAN+rVV10", "program": "dft", "energy_above_hull_meV_per_atom": 194, "magnetic_order": "none"}, "notes_on_the_results": {"notes": ["The remaining notes are on the crystal's structure and ground state.", "Its volume ends 6% smaller than in the measured structure from which it began. The calculation leaves out thermal and zero-point expansion."], "on_the_method": {"known_error": "We have no test on crystals of molecules or on bands as narrow as its electrons' and holes', whose masses depend strongly on the functional, and whose real carriers often hop as small polarons."}}, "run_times": {"this_property": ["r²SCAN+rVV10 single point with band energies, 7 runs (76 atoms, 16 k-points): from 18 s (bands at 2 k-points) to 3.0 min (bands at 320 k-points) on 16 vCPUs, summing to 8.9 min.", "BoltzTraP2, band interpolation and Boltzmann transport (76 atoms, 13 bands, 470 irreducible k-points): 22 s on 4 vCPUs (AMD EPYC).", "Together these used 2.4 vCPU-hours."]}}